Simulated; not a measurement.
{"conductor": "CoAl (CsCl type)", "space_group": "Pm-3m (221)", "shape": "a free-standing (110) film", "atoms_in_the_bare_cut's_repeat": "Al4Co4", "nominal_thickness_nm_at_PBEsol's_lattice": 0.8, "series": ["The (110) films of CoAl (CsCl type)", "Conductors' bare films of about 0.7 nm in thickness"], "about": "The ballistic conductance counts the channels that are open along the current, with the atoms at rest. It's the most that this perfect periodic structure could pass, with ideal contacts, and isn't a resistivity: a real line conducts far less once it's longer than a mean free path, and roughness can scatter its surface's states most.", "method": "Plane-wave PAW DFT in VASP, in PBEsol, r²SCAN and RPBE, at 450 eV, with the datasets Al and Co, about 15 Å of vacuum and no dipole correction. The structure is PBEsol's, and in r²SCAN and RPBE it's scaled evenly to that method's own bulk volume, without being relaxed again. The self-consistent run, which gives the work function, has a Gaussian smearing of 0.06 eV, and k-points that span 60 Å or more. In its fixed potential we took the bands and their slopes at 1392 k-points in PBEsol, on a mesh that is 3 times as fine near the Fermi level. Our own script then continued each level linearly across its cell of that mesh, found the chemical potential at 300 K, and averaged the number of open channels over the electrons' energies. The bulk's values are calculated likewise, along the same direction. The nominal thickness is that of a layer that holds the conductor's atoms at the bulk's mean volume for an atom. The excess energy is at 0 K, over as much of the bulk crystal as its atoms make. 1 fΩ m² is 10⁻¹⁵ Ω m², and one quantum is 77.5 µS.", "structure_found_by": "It's a flat cut through the crystal. It keeps PBEsol's bulk lattice along its plane, in the shortest repeat. PBEsol relaxed all its atoms, both as cut and from a shaken start with no symmetry. The shaken one ended no lower, to within 5 meV, so PBEsol then relaxed the other. Longer repeats and other packings weren't searched, so it needn't be the lowest form, and a real film might reconstruct or break up. PBEsol's relaxation has 0.1 eV of smearing, and k-points that span 40 Å or more. With those it also tried a start with parallel moments and one with mixed signs. No moment of 0.1 μB stayed that lowers the cell by 3 meV, so the final runs start with no spin.", "tests": "Our sums gave free electrons' exact conductance within 1% in one, two and three dimensions, but they can miscount at a node or a small gap, usually upwards, unless the mesh there is very fine. Several metals' bulk conductances are within about 1% of those that a second code, our DFT code, gave by another method, and CoSi's and CuAl2's within 3%. A finer mesh moved most tested bulks' by at most about 1%. In seven films, of Cu, Ru, Mo, NiAl, MoP, CoSi and NbAs, a cutoff of 600 eV, 5 Å more vacuum, denser k-points or a finer mesh for the bands moved r²SCAN's conductance by at most 1.1%, its excess energy by 0.4% and its work function by 0.03 eV (0.7%). ", "lab_check": "The conductance hasn't been checked against measurements. The work functions missed our check, on 24 clean faces of ten elements, in films of 1.5 nm or more, against Derry, Kern and Worth's recommended values (as arXiv:1902.07811 quotes them). On average r²SCAN's were 0.28 eV (5.9%) off, PBEsol's 0.20 eV (4.2%) and RPBE's 0.41 eV (8.7%), mostly too low, where our mark was 5%. Their changes between faces were 38 to 43% off, against a mark of 35%, though about 89% had the right sign.", "results": {"PBEsol": {"ballistic_conductance_along": {"[001]": {"in_quanta_of_2e2_over_h_per_nm_of_width": 9.51, "per_area_of_the_cross_section_per_fOhm_m2": 0.923, "the_bulk's_per_fOhm_m2": 0.486, "over_the_bulk's": 1.9, "quanta_with_the_chemical_potential_shifted_by_eV": {"-0.2": 10.8, "-0.1": 10.5, "+0.1": 8.17, "+0.2": 7.87}, "conductivity_over_the_bulk's_if_all_states_had_one_lifetime": 1.45}, "[1-10]": {"in_quanta_of_2e2_over_h_per_nm_of_width": 5.69, "per_area_of_the_cross_section_per_fOhm_m2": 0.552, "the_bulk's_per_fOhm_m2": 0.436, "over_the_bulk's": 1.27, "quanta_with_the_chemical_potential_shifted_by_eV": {"-0.2": 8.08, "-0.1": 7.51, "+0.1": 5.18, "+0.2": 6.7}, "conductivity_over_the_bulk's_if_all_states_had_one_lifetime": 0.887}}, "density_of_states_at_the_chemical_potential_per_eV_and_atom_of_the_conductor": 0.713, "the_bulk's_density_of_states": 0.343, "work_function_eV": 4.95, "excess_energy_eV_per_atom": 0.43, "excess_energy_per_nominal_surface_J_m2": 2.44}, "r²SCAN": {"lengths_scaled_by": 0.9994, "ballistic_conductance_along": {"[001]": {"in_quanta_of_2e2_over_h_per_nm_of_width": 9.05, "per_area_of_the_cross_section_per_fOhm_m2": 0.878, "the_bulk's_per_fOhm_m2": 0.416, "over_the_bulk's": 2.11, "quanta_with_the_chemical_potential_shifted_by_eV": {"-0.2": 9.54, "-0.1": 9.42, "+0.1": 8.17, "+0.2": 7.44}, "conductivity_over_the_bulk's_if_all_states_had_one_lifetime": 1.66}, "[1-10]": {"in_quanta_of_2e2_over_h_per_nm_of_width": 6.08, "per_area_of_the_cross_section_per_fOhm_m2": 0.591, "the_bulk's_per_fOhm_m2": 0.379, "over_the_bulk's": 1.56, "quanta_with_the_chemical_potential_shifted_by_eV": {"-0.2": 7.49, "-0.1": 7.4, "+0.1": 4.66, "+0.2": 4.94}, "conductivity_over_the_bulk's_if_all_states_had_one_lifetime": 1.12}}, "density_of_states_at_the_chemical_potential_per_eV_and_atom_of_the_conductor": 0.654, "the_bulk's_density_of_states": 0.299, "work_function_eV": 4.92, "excess_energy_eV_per_atom": 0.434, "excess_energy_per_nominal_surface_J_m2": 2.47}, "RPBE": {"lengths_scaled_by": 1.0172, "ballistic_conductance_along": {"[001]": {"in_quanta_of_2e2_over_h_per_nm_of_width": 9.2, "per_area_of_the_cross_section_per_fOhm_m2": 0.878, "the_bulk's_per_fOhm_m2": 0.467, "over_the_bulk's": 1.88, "quanta_with_the_chemical_potential_shifted_by_eV": {"-0.2": 10.1, "-0.1": 9.92, "+0.1": 7.8, "+0.2": 7.68}, "conductivity_over_the_bulk's_if_all_states_had_one_lifetime": 1.44}, "[1-10]": {"in_quanta_of_2e2_over_h_per_nm_of_width": 5.66, "per_area_of_the_cross_section_per_fOhm_m2": 0.54, "the_bulk's_per_fOhm_m2": 0.419, "over_the_bulk's": 1.29, "quanta_with_the_chemical_potential_shifted_by_eV": {"-0.2": 7.76, "-0.1": 7.43, "+0.1": 5.06, "+0.2": 6.78}, "conductivity_over_the_bulk's_if_all_states_had_one_lifetime": 0.906}}, "density_of_states_at_the_chemical_potential_per_eV_and_atom_of_the_conductor": 0.768, "the_bulk's_density_of_states": 0.374, "work_function_eV": 4.72, "excess_energy_eV_per_atom": 0.364, "excess_energy_per_nominal_surface_J_m2": 2.0}}, "agreement_on_the_conductance_per_area": {"[001]": {"range_across_methods_as_percent_of_their_mean": 5, "it_is": "above the bulk's in every method"}, "[1-10]": {"range_across_methods_as_percent_of_their_mean": 9, "it_is": "above the bulk's in every method"}}, "inside_the_film": {"about": "In PBEsol. The shares of the conductance along [001] weigh each state by its projections on the atoms' spheres, which favour d orbitals.", "layers": 4, "spacings_of_the_top_layers_in_the_bulk_and_here_A": [[1.996, 2.008], [1.996, 1.983], [1.996, 2.008]], "percent_of_the_conductance_by_layer_from_the_top": [["AlCo", 31.7], ["AlCo", 18.3], ["AlCo", 18.3], ["AlCo", 31.7]]}, "structure_in_PBEsol": {"repeat_A": [[2.8232, 0.0, 0.0], [0.0, 3.9926, 0.0]], "currents'_directions": {"[001]": [1.0, 0.0, 0.0], "[1-10]": [0.0, 1.0, 0.0]}, "atoms_A": [["Al", 1.412, 0.0, 7.411], ["Co", 0.0, 1.996, 7.589], ["Al", 1.412, 1.996, 9.507], ["Co", 0.0, 0.0, 9.509], ["Al", 1.412, 0.0, 11.493], ["Co", 0.0, 1.996, 11.491], ["Al", 1.412, 1.996, 13.589], ["Co", 0.0, 0.0, 13.411]]}, "run_times": ["PBEsol relaxation of a bulk crystal, in VASP (2 atoms): 5 s on 16 vCPUs (AMD EPYC).", "PBEsol bands of a bulk crystal, in VASP (2 atoms): 82 s on 16 vCPUs (AMD EPYC).", "r²SCAN relaxation of a bulk crystal, in VASP, 2 runs (2 atoms): 16 to 30 s each on 16 vCPUs (AMD EPYC).", "r²SCAN bands of a bulk crystal, in VASP (2 atoms): 194 s on 16 vCPUs (AMD EPYC).", "RPBE relaxation of a bulk crystal, in VASP, 2 runs (2 atoms): 6 to 12 s each on 16 vCPUs (AMD EPYC).", "RPBE bands of a bulk crystal, in VASP (2 atoms): 70 s on 16 vCPUs (AMD EPYC).", "PBEsol relaxation of a film, in VASP, 3 runs (8 atoms): 47 to 158 s each on 16 vCPUs (AMD EPYC, Intel Xeon).", "PBEsol single point of a film, in VASP, 2 runs (8 atoms): 80 to 89 s each on 16 vCPUs (AMD EPYC).", "PBEsol bands of a film, in VASP (8 atoms): 1,742 s on 16 vCPUs (AMD EPYC).", "PBEsol single point of a bulk crystal, in VASP (2 atoms): 19 s on 16 vCPUs (AMD EPYC).", "r²SCAN bands of a film, in VASP (8 atoms): 3,289 s on 16 vCPUs (Intel Xeon).", "r²SCAN single point of a bulk crystal, in VASP (2 atoms): 67 s on 16 vCPUs (AMD EPYC).", "RPBE bands of a film, in VASP (8 atoms): 986 s on 16 vCPUs (AMD EPYC).", "RPBE single point of a bulk crystal, in VASP (2 atoms): 67 s on 16 vCPUs (AMD EPYC)."]}